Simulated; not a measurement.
{"property": "hyperfine couplings of a paramagnetic defect, as ESR and ENDOR would see them", "host": "monoclinic HfO₂", "formula": "HfO2", "defect": "Re on a site of Hf", "symbol": "Re_Hf", "charge": 0, "spin_S": "3/2", "method": "Every coupling is calculated by DFT, and not measured, in the plane-wave PAW program VASP 6.6.1 (a patched build), with the tensors as in Szász, Hornos, Marsman and Gali (Phys. Rev. B 88, 075202). Each is under its method's name: the screened hybrid HSE06; DD-PBE0, an unscreened hybrid with a share of 1/ε∞ = 0.22 of exact exchange (with ε∞ from r²SCAN in our DFT code); the meta-GGA r²SCAN; or the GGA PBEsol. With less exact exchange a trapped carrier tends to spread further. The cell has 144 sites, on r²SCAN's lattice from our DFT code, with the Γ point alone, a cutoff of 400 eV and the PAW files Hf_sv, O and Re_pv. The starting structure and the spin came from an earlier search over sites, shapes and spins, in r²SCAN and HSE06 in our DFT code. HSE06 relaxed it at that spin, aiming at forces under 0.05 eV/Å. Each method was then made self-consistent at that one structure and spin, from HSE06's orbitals. The contact term includes VASP's perturbative term for the core's polarisation at O and Re, which VASP finds with a GGA's potential in every method. It leaves out the frozen core's polarisation at Hf. No quadrupole coupling is given for Re and Hf, as the field gradient there depends too much on the PAW file or on spin–orbit coupling. No zero-field splitting is given, since this method can't give one for spins on heavier atoms or on separate anions. The calculation is scalar-relativistic, with no spin–orbit coupling, and so has no g shift and no orbital term. It has no vibrations either. Nuclear spins, moments and abundances are from EasySpin's table, after Stone (IAEA INDC(NDS)-0658 and 0650).", "lab_check": "For transition-metal guests' own nuclei, the method missed its check against 28 measured couplings: HSE06's median error in a coupling's size was 39%, with 8 within 30%. DD-PBE0's was 39%, r²SCAN's 51% and PBEsol's 48%. Even the 16 d³ and d⁵ ions of V to Fe, which have little orbital moment, were all too small in size in HSE06, by 30 to 57%. The 5 d⁷ and d⁸ ions of Co, Ni and Cu, whose orbital term is left out, were all too large, by 15 to 216%. For nuclei other than transition-metal guests' own, the method passed its check against 73 measured couplings of 45 centres: HSE06's median error in a coupling's size was 7%, with 65 within 30%. DD-PBE0's was 7%, r²SCAN's 10% and PBEsol's 19%. HSE06's median error in 16 measured quadrupole couplings' sizes was 8%, and 58 of 71 centres had the point group of their source's model. Signs weren't checked, and many of the measured values were read from abstracts or from others' tables. Another 8 measured centres have no finished calculation.", "known_error": "In tests in HSE06 on a few centres, the largest coupling of the atom with the most spin changed by up to 7% in a cell twice as large (5 centres, in SiC, AlN, Si₃N₄ and HfO₂), by up to 3% with a higher cutoff and finer grids (9 centres), and by under 1% when relaxed further (10). In the first two of those tests, weaker couplings changed by up to 11% and 6%. All of those were at the Γ point. For five more centres in smaller cells of InGaZnO₄, In₂O₃ and ZnO, three of them at a mean-value point, the higher cutoff and finer grids changed none by over 4%. In narrower gaps the spin reaches further, and the errors are larger: for Se⁺ in Si, in PBEsol, 512 sites on a mesh changed the nearest Si's coupling by about 20%, and a weaker one by over a factor of two. Each PAW file was tested on a few small radicals or free ions, against all-electron X2C in PySCF in the same functional, with the coupling's operator by our own code. Each isotope below has VASP's error in a for the worst test with s-like spin, and for the worst with pure p or d spin, whose a comes from polarisation alone, where there was such a test. Those errors are percentages of the all-electron HSE06 value, and a positive one lies on the side away from zero. With p or d spin, much of r²SCAN's and PBEsol's difference from HSE06 in a is this error in the core's treatment, so b and the atoms' spins compare the functionals more fairly. The field gradients weren't tested in that way. Quadrupole couplings of B, Zn, Ga, Ge and In may be somewhat off. Searching 47 defects again, with three times the random moves, found a state that was over 0.1 eV lower at 5 of their 154 stable charges (3%), all in oxides.", "definitions": "Couplings are for H = S·A·I, with the state's whole spin S, and include the sign of the isotope's magnetic moment. The isotropic part a is the contact term. The axial part b is half of the dipolar principal value of largest size, so an axial tensor has a + 2b along its axis and a − b across it. At g = 2, 28.0 MHz splits a line by 1 mT. Vzz is the electric field gradient's principal value of largest size, and η is |Vxx − Vyy|/|Vzz|. In the methods other than HSE06, b and Vzz are from the principal values whose axes lie nearest to HSE06's. An atom's spin is the net spin, in electrons, of all the space that is nearer to it than to any other atom, so a vacancy's is shared among its neighbours. The parts by angular momentum are those within its PAW sphere, which misses much of a diffuse orbital and can take in some of a neighbour's. Places are in Å from the defect's middle. They and the axes are in the Cartesian frame of the primitive cell below. A small v is a vacancy.", "notes": ["Spin lies in the d shell of Re. Except in high-spin d⁵ and octahedral d³, the missing orbital term can change its couplings by up to a factor of three, or even their sign.", "No a is given for Re. ", "Re's b may be too large, through its PAW file."], "structure_in_HSE06": {"in_words": "One Re lies on a 7-fold site of Hf, with 6 O at 1.96 to 2.14 Å.", "atoms_as_element_x_y_z_spin": ["Re 0.00 0.00 0.00 2.33", "O 1.68 1.01 0.10 0.12", "O 0.71 -0.77 1.70 0.09", "O 1.03 -1.51 -0.89 0.10", "O -1.11 1.45 1.02 0.07", "O -1.61 -1.17 0.74 0.07", "O -0.73 1.27 -1.57 0.07", "O -1.35 -1.28 -1.99 0.05"]}, "spin_on_all_atoms_by_element": {"HSE06": {"Hf": 0.06, "O": 0.61, "Re": 2.33}, "DD-PBE0": {"Hf": 0.06, "O": 0.62, "Re": 2.32}, "r²SCAN": {"Hf": 0.08, "O": 0.65, "Re": 2.27}, "PBEsol": {"Hf": 0.11, "O": 0.73, "Re": 2.16}}, "isotopes": {"¹⁸⁷Re": {"I": "5/2", "γ/2π_MHz/T": 9.817, "Q_barn": 2.07, "natural_abundance_percent": 62.6, "tests_on_radicals": {"with pure d spin": {"all_electron_a_in_HSE06_MHz": -1908, "VASP's_error_percent": {"HSE06": -3, "r²SCAN": 2, "PBEsol": 18}}}}, "¹⁷O": {"I": "5/2", "γ/2π_MHz/T": -5.774, "Q_barn": -0.0256, "natural_abundance_percent": 0.038, "tests_on_radicals": {"with s-like spin": {"all_electron_a_in_HSE06_MHz": -275, "VASP's_error_percent": {"HSE06": 3, "r²SCAN": 15, "PBEsol": 6}}, "with pure p spin": {"all_electron_a_in_HSE06_MHz": -58.8, "VASP's_error_percent": {"HSE06": 5, "r²SCAN": 69, "PBEsol": 19}}, "VASP's_error_in_b_in_HSE06_percent": 2}}, "¹⁷⁷Hf": {"I": "7/2", "γ/2π_MHz/T": 1.728, "Q_barn": 3.37, "natural_abundance_percent": 18.6, "tests_on_radicals": {"with pure d spin": "none", "with s-like spin": {"all_electron_a_in_HSE06_MHz": 511, "VASP's_error_percent": {"HSE06": 10, "r²SCAN": 10, "PBEsol": 12}}, "VASP's_error_in_b_in_HSE06_percent": -7}}}, "about_the_shells": "No symmetry was imposed on the runs. The approximate point group has those of the crystal's operations that keep the nearby atoms within 0.07 Å (0.2 Å in a flexible network, if its bonds match), and the main spins and their couplings within 15%, in HSE06 or on a mesh if one was run. Spins and tensors are averaged over it, since the supercell and its k-point often have less symmetry than the defect. Where they split like nuclei by more than that, the group found is too low. A shell is the nuclei of one element that lie about as far from the defect's middle and whose principal values match within about 5% of the largest, by symmetry or by chance. Its values are their mean, and its place, neighbours and axis are those of one of them. Only the defect's own atoms, those with the most spin and the most strongly coupled are given, and none that lies nearly as close to the defect's image in the next cell. The values are for one frozen structure, whose spin can be gathered on fewer atoms than ESR finds. A real centre that hops or tunnels between like distortions shows their average, and one on another of the host's sites may differ.", "approximate_point_group": "C1", "shells": [{"nucleus": "¹⁸⁷Re", "count": 1, "role": "the defect's own and the one with the most spin in HSE06", "place_Å": "0.00 0.00 0.00", "neighbours": "6 O at 1.96 to 2.14 Å", "spin_on_each_atom": {"HSE06": 2.332, "DD-PBE0": 2.317, "r²SCAN": 2.271, "PBEsol": 2.16}, "spin_in_its_sphere_in_HSE06": {"s": 0.027, "p": 0.025, "d": 2.353}, "axial_b_MHz": {"HSE06": 16.1, "DD-PBE0": 16.3, "r²SCAN": 13.8, "PBEsol": 18.0}, "axis_of_b_in_HSE06": "0.53 0.49 0.69"}, {"nucleus": "¹⁷O", "count": 1, "place_Å": "-1.35 -1.28 -1.99", "from_the_nearest_atom_with_the_most_spin_Å": 2.72, "neighbours": "3 Hf at 2.07 to 2.13 Å", "spin_on_each_atom": {"HSE06": 0.049, "DD-PBE0": 0.05, "r²SCAN": 0.05, "PBEsol": 0.056}, "spin_in_its_sphere_in_HSE06": {"s": 0.003, "p": 0.028}, "isotropic_a_MHz": {"HSE06": -9.59, "DD-PBE0": -9.6, "r²SCAN": -10.6, "PBEsol": -9.69}, "core's_part_of_a_in_HSE06_MHz": 1.5, "axial_b_MHz": {"HSE06": -2.17, "DD-PBE0": -2.19, "r²SCAN": -2.25, "PBEsol": -2.28}, "principal_values_in_HSE06_MHz": [-13.9, -7.52, -7.32], "axis_of_b_in_HSE06": "0.49 0.51 0.71", "quadrupole_coupling_eQVzz/h_MHz": {"HSE06": 1.71, "DD-PBE0": 1.68, "r²SCAN": 1.61, "PBEsol": 1.37}, "η_in_HSE06": 0.38}, {"nucleus": "¹⁷⁷Hf", "count": 1, "place_Å": "2.44 0.35 2.01", "from_the_nearest_atom_with_the_most_spin_Å": 3.18, "neighbours": "7 O at 2.04 to 2.22 Å", "spin_on_each_atom": {"HSE06": 0.003, "DD-PBE0": 0.003, "r²SCAN": 0.004, "PBEsol": 0.006}, "spin_in_its_sphere_in_HSE06": {"s": 0.001, "d": 0.001}, "isotropic_a_MHz": {"HSE06": 9.93, "DD-PBE0": 9.99, "r²SCAN": 9.95, "PBEsol": 12.0}, "axial_b_MHz": {"HSE06": 0.37, "DD-PBE0": 0.37, "r²SCAN": 0.34, "PBEsol": 0.43}, "principal_values_in_HSE06_MHz": [10.7, 9.79, 9.34], "axis_of_b_in_HSE06": "0.79 0.13 0.60"}, {"nucleus": "¹⁷⁷Hf", "count": 1, "place_Å": "-0.52 -2.28 2.42", "from_the_nearest_atom_with_the_most_spin_Å": 3.36, "neighbours": "7 O at 2.05 to 2.29 Å", "spin_on_each_atom": {"HSE06": 0.007, "DD-PBE0": 0.007, "r²SCAN": 0.009, "PBEsol": 0.013}, "spin_in_its_sphere_in_HSE06": {"s": 0.001, "p": 0.001, "d": 0.006}, "isotropic_a_MHz": {"HSE06": 7.52, "DD-PBE0": 7.69, "r²SCAN": 7.54, "PBEsol": 9.06}, "axial_b_MHz": {"HSE06": 0.34, "DD-PBE0": 0.35, "r²SCAN": 0.32, "PBEsol": 0.4}, "principal_values_in_HSE06_MHz": [8.2, 7.41, 6.93], "axis_of_b_in_HSE06": "0.16 0.86 -0.48"}, {"nucleus": "¹⁷⁷Hf", "count": 2, "place_Å": "-2.29 2.46 -0.64", "from_the_nearest_atom_with_the_most_spin_Å": 3.42, "neighbours": "7 O at 2.03 to 2.27 Å", "spin_on_each_atom": {"HSE06": 0.003, "DD-PBE0": 0.003, "r²SCAN": 0.004, "PBEsol": 0.006}, "spin_in_its_sphere_in_HSE06": {"d": 0.002}, "isotropic_a_MHz": {"HSE06": 5.86, "DD-PBE0": 5.97, "r²SCAN": 6.07, "PBEsol": 7.29}, "axial_b_MHz": {"HSE06": 0.31, "DD-PBE0": 0.31, "r²SCAN": 0.29, "PBEsol": 0.36}, "principal_values_in_HSE06_MHz": [6.47, 5.68, 5.42], "axis_of_b_in_HSE06": "0.78 -0.56 0.29"}, {"nucleus": "¹⁷O", "count": 1, "place_Å": "0.70 -0.77 1.70", "from_the_nearest_atom_with_the_most_spin_Å": 2.0, "neighbours": "1 Re at 2.00 Å and 2 Hf at 2.07 to 2.09 Å", "spin_on_each_atom": {"HSE06": 0.086, "DD-PBE0": 0.088, "r²SCAN": 0.092, "PBEsol": 0.101}, "spin_in_its_sphere_in_HSE06": {"s": 0.001, "p": 0.035}, "isotropic_a_MHz": {"HSE06": -1.54, "DD-PBE0": -1.55, "r²SCAN": -4.8, "PBEsol": -1.1}, "core's_part_of_a_in_HSE06_MHz": 2.22, "axial_b_MHz": {"HSE06": 2.71, "DD-PBE0": 2.69, "r²SCAN": 2.36, "PBEsol": 2.54}, "principal_values_in_HSE06_MHz": [-6.45, 3.89, -2.04], "quadrupole_coupling_eQVzz/h_MHz": {"HSE06": -2.87, "DD-PBE0": -2.84, "r²SCAN": -2.8, "PBEsol": -2.62}, "η_in_HSE06": 0.72}, {"nucleus": "¹⁷O", "count": 1, "place_Å": "-1.61 -1.17 0.74", "from_the_nearest_atom_with_the_most_spin_Å": 2.13, "neighbours": "1 Re at 2.13 Å and 3 Hf at 2.15 to 2.29 Å", "spin_on_each_atom": {"HSE06": 0.072, "DD-PBE0": 0.074, "r²SCAN": 0.077, "PBEsol": 0.083}, "spin_in_its_sphere_in_HSE06": {"s": 0.001, "p": 0.026}, "isotropic_a_MHz": {"HSE06": -3.5, "DD-PBE0": -3.51, "r²SCAN": -6.48, "PBEsol": -2.97}, "core's_part_of_a_in_HSE06_MHz": 1.62, "axial_b_MHz": {"HSE06": 1.96, "DD-PBE0": 1.94, "r²SCAN": 1.8, "PBEsol": 1.91}, "principal_values_in_HSE06_MHz": [-5.94, -4.97, 0.41], "axis_of_b_in_HSE06": "-0.37 -0.40 0.84", "quadrupole_coupling_eQVzz/h_MHz": {"HSE06": -2.05, "DD-PBE0": -2.04, "r²SCAN": -2.09, "PBEsol": -1.99}, "η_in_HSE06": 0.34}, {"nucleus": "¹⁷O", "count": 1, "place_Å": "1.68 1.01 0.10", "from_the_nearest_atom_with_the_most_spin_Å": 1.96, "neighbours": "1 Re at 1.96 Å and 2 Hf at 2.04 to 2.16 Å", "spin_on_each_atom": {"HSE06": 0.125, "DD-PBE0": 0.127, "r²SCAN": 0.131, "PBEsol": 0.142}, "spin_in_its_sphere_in_HSE06": {"s": 0.001, "p": 0.055}, "isotropic_a_MHz": {"HSE06": -1.48, "DD-PBE0": -1.46, "r²SCAN": -5.85, "PBEsol": -0.48}, "core's_part_of_a_in_HSE06_MHz": 3.44, "axial_b_MHz": {"HSE06": 3.31, "DD-PBE0": 3.3, "r²SCAN": 3.05, "PBEsol": 3.21}, "principal_values_in_HSE06_MHz": [-5.35, 5.15, -4.24], "axis_of_b_in_HSE06": "0.82 0.39 0.41", "quadrupole_coupling_eQVzz/h_MHz": {"HSE06": -3.17, "DD-PBE0": -3.13, "r²SCAN": -3.03, "PBEsol": -2.76}, "η_in_HSE06": 0.41}], "agreement_between_methods": {"about": "Each is against HSE06. The overlap is 1 − Σ|s − s′|/Σ(|s| + |s′|) over all atoms, and is 1 where their spins are the same. The counts and the mean are over the shells above that have a principal value of 5 MHz or more in HSE06, and the mean is of the changes' sizes, in the principal value whose axis lies nearest to that of HSE06's largest. DD-PBE0 has nearly HSE06's share of exact exchange in this host, so their agreement is little test.", "DD-PBE0": {"overlap_of_the_atoms'_spins": 0.99, "shells_with_the_same_sign_of_a": "7 of 7", "same_strongest_shell": true, "mean_change_in_the_largest_principal_value_percent": 1}, "r²SCAN": {"overlap_of_the_atoms'_spins": 0.98, "shells_with_the_same_sign_of_a": "7 of 7", "same_strongest_shell": true, "mean_change_in_the_largest_principal_value_percent": 26}, "PBEsol": {"overlap_of_the_atoms'_spins": 0.94, "shells_with_the_same_sign_of_a": "7 of 7", "same_strongest_shell": true, "mean_change_in_the_largest_principal_value_percent": 16}}, "host_crystal": {"space_group": "P2_1/c", "primitive_cell_Å": ["5.1136 0.0000 -0.0068", "0.0000 5.1816 0.0000", "-0.8647 0.0000 5.2237"], "supercell_matrix": [[-1, 2, -1], [1, 2, 1], [2, -1, -1]], "nearest_image_Å": 12.4}, "run_times": ["a rough start in PBEsol or PBEsol+U, an HSE06 relaxation, and the couplings in HSE06 and then in the three other methods, in VASP (144 atoms): 27,131 s on 16 vCPUs (Intel Xeon)."]}